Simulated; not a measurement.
{"formula": "Na5Fe3F14", "space_group": "P4/mnc", "property": "Bader charges", "method": {"name": "r²SCAN+U (U = 2.5 eV on Fe), with Bader's analysis of the density", "program": "our DFT code", "known_error": "In our tests on over 100 crystals, our DFT code's and VASP's mean charges of an element differed by 0.01 e in the median, and by about 0.3 e at most, in perchlorates, where our DFT code's match a calculation with all the electrons."}, "notes": ["A Bader charge is not an oxidation state: in a salt it's usually smaller, and in an alloy it also counts how the atoms share the space.", "Our own script averages the atoms' charges, and gives any maximum of the density on a bond between two like atoms of a non-metal or metalloid to those atoms.", "The remaining notes are on the crystal's structure and ground state.", "In our tests on five chlorides and bromides, the gap in r²SCAN with a U was up to 1.5 eV too narrow. We have tested no fluoride, whose gap may be several eV too narrow.", "r²SCAN+U can choose the wrong magnetic order, or give one to a crystal that really has none."], "caution": "The crystal's structure or ground state is in some doubt; see the notes after the results.", "structure": {"cell": {"a": 7.276, "c": 10.432}, "sites": [["Na", "2a", 0, 0, 0], ["Na", "8g", 0.2192, 0.7192, 0.25], ["Fe", "2b", 0, 0, 0.5], ["Fe", "4c", 0, 0.5, 0], ["F", "4e", 0, 0, 0.317], ["F", "8h", 0.2523, 0.593, 0], ["F", "16i", 0.0434, 0.3135, 0.1274]], "relaxed_in": "r²SCAN+U (U = 2.5 eV on Fe)", "starting_structure": "a calculated one from the Materials Project"}, "values": {"mean_charges_e": {"Na": 0.92, "Fe": 2.14, "F": -0.79}, "mean_basin_volumes_Å3": {"Na": 8.8, "Fe": 7.1, "F": 15.0}}, "ground_state": {"method": "r²SCAN+U", "program": "our DFT code", "energy_above_hull_meV_per_atom": 14, "magnetic_order": "ferrimagnetic", "kind_of_order_is_decided_in_this_method": false}, "notes_on_the_results": {"notes": ["The remaining notes are on the crystal's structure and ground state.", "The crystal's relaxation began in space group P4_22_12 with 44 atoms in the primitive cell, and ended within 0.03 Å of the higher symmetry of space group P4/mnc.", "Another structure of this formula, a measured one (COD 1507764) in space group P2_1/c, lies 5 meV per atom below the crystal.", "The magnetic order is undecided, since the lowest states are too close to rank with confidence."]}, "run_times": {"this_property": ["Our DFT code, r²SCAN+U single point with Bader charges (88 atoms, 32 k-points, spin-polarised): 4.5 min on 16 vCPUs (AMD EPYC)."]}}